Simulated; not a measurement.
{"formula": "GaTaF6", "space_group": "Fm-3m", "property": "band gap under pressure", "method": {"name": "r²SCAN, from cells of slightly less and more volume with the shape and atoms relaxed, at 0 K", "program": "dft", "known_error": "In our tests of r²SCAN on nine mostly stiff crystals without moments, the gap's dE/d ln V was on average 1.0 eV from the measured one and its dE/dP 7 meV per GPa, though a soft crystal's error per GPa can be many times that."}, "notes": ["The slopes leave out spin–orbit coupling, which can change them.", "The remaining notes are on the crystal's structure and ground state.", "The gap of a halide in r²SCAN is typically 25 to 35% too narrow, by our tests.", "With spin–orbit coupling a gap in r²SCAN is usually too narrow, so it needn't be nearer the real one than the gap without."], "caution": "Some of these results are doubtful; see the notes after them.", "structure": {"cell": {"a": 9.056}, "sites": [["Ga", "4a", 0, 0, 0], ["Ta", "4b", 0.5, 0.5, 0.5], ["F", "24e", 0.2894, 0, 0]], "relaxed_in": "r²SCAN", "starting_structure": "a calculated one, made by putting other elements into a structure from the Materials Project or the Crystallography Open Database and relaxing it with the learned potential PET-OMat"}, "values": {"gap_slope_with_pressure_meV_per_GPa": -561, "gap_slope_with_log_volume_eV": 9.17, "least_direct_gap_slope_with_log_volume_eV": 9.17, "hydrostatic_bulk_modulus_GPa": 16.4}, "ground_state": {"method": "r²SCAN", "program": "dft", "energy_above_hull_meV_per_atom": 50, "band_gap_eV": 4.53, "band_gap_with_spin_orbit_eV": 4.41, "magnetic_order": "none"}, "notes_on_the_results": {"notes": ["With 2% less and more volume (steps of 0.02 in ln V), and the shape and atoms relaxed, the pressure changes by +0.35 and −0.31 GPa, which is a bulk modulus of 16.4 GPa.", "The r²SCAN gap changes by −186 meV when squeezed and by +180 meV when stretched, so dE/d ln V is 9.17 eV and dE/dP is −560.6 meV per GPa.", "The gap stays direct, so the least direct gap has nearly the same slope.", "Its elastic constants didn't settle whether the structure is mechanically stable, and these results are for it with its symmetry kept."]}, "run_times": {"this_property": ["r²SCAN relaxation in a fixed cell, 3 runs (8 atoms, 6×6×6 k-mesh): from 8 s (1 step) to 12 s (3 steps) on 4 vCPUs (AMD EPYC), summing to 31 s.", "r²SCAN single point with band energies, 3 runs (8 atoms, 4×4×4 k-mesh, bands at 22 k-points): 7 to 8 s each on 4 vCPUs (AMD EPYC), summing to 23 s.", "Together these used 3.6 vCPU-minutes."]}}